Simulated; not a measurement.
{"formula": "Zr4IrPd", "space_group": "P4/mcc", "property": "electric field gradients and quadrupole couplings", "method": {"name": "r²SCAN", "program": "our DFT code", "known_error": "These runs use's own PAW data, which differ from the ground state's."}, "notes": ["The gradients are for atoms at rest. Vzz is the tensor's principal value of largest size. A coupling is the size of eQVzz/h, for the isotope's tabulated quadrupole moment Q (Stone, IAEA, INDC(NDS)-0833, 2021).", "Spin–orbit coupling is left out, which can move the gradients at and beside Ir. In our tests it moved some heavy elements' by next to nothing, and Bi's in Bi₂Se₃ by over half."], "caution": "Some of these results are doubtful; see the notes after them.", "values": {"sites": {"Zr": {"Vzz_1e21_V_per_m2": 8.59, "asymmetry": 0.77, "isotope": "91Zr", "quadrupole_coupling_size_MHz": 36.6, "highest_NQR_line_MHz": 10.0}, "Ir": {"Vzz_1e21_V_per_m2": -21.7, "asymmetry": 0.0, "Vzz_axis": "along c (towards a neighbouring Ir)", "isotope": "191Ir", "quadrupole_coupling_size_MHz": 427, "highest_NQR_line_MHz": 214}, "Pd": {"Vzz_1e21_V_per_m2": -4.69, "asymmetry": 0.0, "isotope": "105Pd", "quadrupole_coupling_size_MHz": 74.8, "highest_NQR_line_MHz": 22.4}}}, "structure": {"cell": {"a": 6.589, "c": 5.587}, "sites": [["Zr", "8m", 0.1572, 0.3312, 0], ["Ir", "2a", 0, 0, 0.25], ["Pd", "2c", 0.5, 0.5, 0.25]], "relaxed_in": "r²SCAN", "starting_structure": "a calculated one from the Alexandria database"}, "ground_state": {"method": "r²SCAN", "program": "our DFT code", "energy_above_hull_meV_per_atom": 22, "magnetic_order": "none"}, "notes_on_the_results": {"notes": ["By Löwdin's projections in our DFT code, Ir's d orbitals hold 7.96 electrons, and dxy + dx²−y² − (dxz + dyz)/2 − dz² is +0.04, with z along the axis of Vzz. These counts move charge from anions to cations, so they compare only between sites with like neighbours, and to about 0.03 electron. A positive imbalance makes Vzz more positive, but uneven p orbitals, which aren't counted, often outweigh it.", "The gradient at Pd is what is left of large parts that cancel. In our repeats of gradients over 0.3 × 10²¹ V/m² that passed our other checks, our DFT code's and VASP's sizes differed by over a quarter at 3 of 36 sites of Pd.", "The gradient at Ir is less sure than the known error says.", "At Zr and Pd, a coarser mesh of k-points may change the gradient by up to a quarter, or by 0.04 × 10²¹ V/m² where it is small."]}, "run_times": {"this_property": ["Our DFT code, r²SCAN single point with electric field gradients (12 atoms, 768 k-points): 48 s on 4 vCPUs (Intel Xeon).", "Our DFT code, r²SCAN single point with electric field gradients on a coarser k-mesh as a check (12 atoms, 360 k-points): 50 s on 4 vCPUs (Intel Xeon).", "Our DFT code, r²SCAN single point (12 atoms, 360 k-points): 25 s on 4 vCPUs (Intel Xeon).", "Together these used 8.2 vCPU-minutes."]}}